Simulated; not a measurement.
{"formula": "Y2BiIrO8", "space_group": "Cmmm", "property": "phonon spectrum", "method": {"name": "harmonic phonons by finite displacements in r²SCAN", "program": "The DFT code for the forces and phonopy 4.13 for the interpolation, with our own scripts for the force constants and sums", "known_error": "In our tests of r²SCAN on magnetic insulators, mostly with a U, the highest optical frequency at Γ, without any longitudinal shift, was typically 1% from the measured one and at worst 35% (17 crystals), and the entropy, which lacks the spins' part, up to 22% too low (4)."}, "notes": ["The force constants are from frozen waves at 6 distinct wavevectors, on a superlattice that is at least 9 Å across.", "The LO–TO splitting is from Born charges and ε∞ found by perturbation theory with PBEsol+U, on the crystal as relaxed in PBEsol+U, with a U of 2.5 eV on Ir, so the longitudinal modes and the highest frequency are less sure than the rest.", "On a superlattice under 10 Å across the displacements may be off by 5% or more, since it has few of the long waves on which they rest.", "The sums over the modes are given whether or not the crystal survives to each temperature, and leave out anharmonicity, thermal expansion and the spins' part.", "An instability between the calculated wavevectors could be missed, as could a weak one to a uniform strain.", "The Debye temperature is that of a Debye spectrum with the same mean frequency, and can lie far from the usual one, which rests on the sound waves.", "The dispersion's lines are in the reciprocal axes of the conventional cell, and run from Γ up to the wave that doubles the primitive cell. A point with * is interpolated, which is least sure for the lowest branches, and can make a real mode imaginary. At ζ = 0 the longitudinal modes have their shift for that direction. On a superlattice under 10 Å across, a low mode with * can be off by half or more, as one was in our test of HfVGe.", "Wavevectors q are in the reciprocal axes of the conventional cell.", "The vibrations are calculated without spin–orbit coupling, which can shift them with such heavy atoms.", "The remaining notes are on the crystal's structure and ground state.", "The magnetic orders were compared without spin–orbit coupling, which is strong on Ir, and can change which is lowest.", "r²SCAN can choose the wrong magnetic order, or give one to a crystal that really has none."], "caution": "The crystal's structure or ground state is in some doubt; see the notes after the results.", "values": {"has_imaginary_modes": false, "highest_frequency_cm-1": 757, "optical_frequencies_at_gamma_cm-1": [83, 92, 107, 122, 136, 160, 173, 193, 202, 217, 219, 248, 283, 290, 293, 338, 352, 359, 386, 396, 407, 414, 433, 436, 511, 525, 554, 556, 580, 588, 604, 642, 757], "frequencies_at_zone_boundary_cm-1": {"q = (1, 0, 1/2)": [39, 74, 89, 98, 145, 147, 157, 160, 164, 174, 175, 176, 208, 225, 249, 273, 297, 298, 306, 348, 371, 389, 409, 415, 423, 428, 443, 462, 523, 545, 557, 577, 590, 663, 674, 724], "q = (1, 0, 0)": [47, 48, 53, 61, 97, 118, 142, 150, 168, 176, 182, 198, 208, 223, 250, 267, 288, 307, 308, 369, 373, 398, 403, 404, 406, 415, 445, 483, 511, 556, 570, 585, 591, 648, 681, 752], "q = (0, 0, 1/2)": [53, 73, 75, 85, 141, 158, 160, 160, 163, 164, 175, 178, 181, 206, 231, 269, 291, 316, 333, 343, 368, 404, 415, 418, 432, 434, 457, 524, 532, 538, 552, 571, 594, 599, 673, 741], "q = (1/2, 1/2, 0)": [74, 91, 102, 112, 117, 122, 126, 135, 138, 169, 172, 200, 226, 232, 250, 276, 287, 303, 336, 358, 375, 386, 388, 410, 412, 423, 442, 502, 542, 568, 576, 592, 604, 612, 732, 735], "q = (1/2, 1/2, 1/2)": [86, 110, 114, 116, 128, 129, 144, 150, 164, 173, 174, 199, 210, 222, 245, 258, 287, 289, 326, 332, 373, 398, 400, 414, 418, 443, 448, 461, 502, 557, 567, 593, 613, 642, 698, 711]}, "dispersion_cm-1": {"(ζ, 0, 0)": {"ζ = 0": [0, 0, 0, 83, 92, 107, 122, 136, 169, 173, 193, 217, 219, 240, 248, 283, 290, 293, 351, 352, 359, 386, 396, 407, 414, 433, 436, 525, 554, 556, 562, 588, 604, 642, 708, 757], "ζ = 1/2*": [52, 69, 98, 101, 114, 131, 133, 142, 144, 156, 203, 206, 219, 221, 250, 280, 293, 303, 339, 354, 370, 391, 396, 404, 411, 415, 440, 508, 543, 553, 568, 568, 609, 649, 729, 746], "ζ = 1": [47, 48, 53, 61, 97, 118, 142, 150, 168, 176, 182, 198, 208, 223, 250, 267, 288, 307, 308, 369, 373, 398, 403, 404, 406, 415, 445, 483, 511, 556, 570, 585, 591, 648, 681, 752]}, "(0, ζ, 0)": {"ζ = 0": [0, 0, 0, 83, 92, 114, 122, 136, 160, 182, 202, 217, 219, 247, 248, 283, 290, 303, 338, 352, 359, 387, 396, 407, 414, 433, 436, 511, 525, 554, 580, 588, 604, 642, 651, 757], "ζ = 1/2*": [24, 50, 71, 96, 117, 119, 126, 127, 161, 163, 192, 207, 211, 232, 250, 276, 286, 303, 319, 367, 369, 384, 395, 412, 415, 429, 441, 501, 511, 582, 582, 593, 594, 608, 667, 755], "ζ = 1": [47, 48, 53, 61, 97, 118, 142, 150, 168, 176, 182, 198, 208, 223, 250, 267, 288, 307, 308, 369, 373, 398, 403, 404, 406, 415, 445, 483, 511, 556, 570, 585, 591, 648, 681, 752]}, "(0, 0, ζ)": {"ζ = 0": [0, 0, 0, 83, 92, 107, 124, 136, 160, 173, 193, 202, 217, 237, 248, 283, 290, 293, 338, 352, 386, 396, 407, 409, 433, 436, 454, 511, 533, 554, 556, 580, 588, 604, 648, 757], "ζ = 1/4*": [31, 45, 85, 90, 92, 111, 150, 154, 157, 173, 190, 191, 196, 217, 259, 267, 292, 303, 336, 348, 372, 406, 412, 412, 433, 434, 457, 517, 531, 543, 557, 576, 592, 601, 660, 750], "ζ = 1/2": [53, 73, 75, 85, 141, 158, 160, 160, 163, 164, 175, 178, 181, 206, 231, 269, 291, 316, 333, 343, 368, 404, 415, 418, 432, 434, 457, 524, 532, 538, 552, 571, 594, 599, 673, 741]}}, "density_of_states": {"bin_width_cm-1": 40, "percent_of_modes": [0, 4, 9, 11, 9, 6, 5, 7, 4, 6, 11, 4, 3, 4, 7, 3, 3, 1, 3]}, "mean_frequency_cm-1": 334, "mean_frequency_by_element_cm-1": {"Y": 184, "Bi": 142, "Ir": 202, "O": 413}, "debye_temperature_of_the_mean_frequency_K": 642, "widest_gap_cm-1": 0, "zero_point_energy_meV_per_atom": 62.2, "vibrational_free_energy_meV_per_atom": {"50 K": 62, "100 K": 60, "200 K": 50, "298 K": 32, "600 K": -59, "1000 K": -237}, "vibrational_entropy_J_per_K_mol_atoms": {"50 K": 1.5, "100 K": 5.5, "200 K": 13.9, "298 K": 21.0, "600 K": 36.2, "1000 K": 48.4}, "isochoric_heat_capacity_J_per_K_mol_atoms": {"50 K": 3.4, "100 K": 8.5, "200 K": 15.8, "298 K": 19.6, "600 K": 23.3, "1000 K": 24.3}, "isochoric_specific_heat_at_298_K_J_per_g_K": 0.333, "mean_on_site_force_constant_N_per_m": {"Y": 222, "Bi": 352, "Ir": 672, "O": 188}, "rms_displacement_along_one_axis_at_298_K_Å": {"Y": 0.072, "Bi": 0.066, "Ir": 0.054, "O": 0.089}, "rms_displacement_along_one_axis_at_0_K_Å": {"Y": 0.036, "Bi": 0.028, "Ir": 0.025, "O": 0.058}, "rms_displacement_by_axis_at_298_K_Å": {"Y": {"a": 0.082, "b": 0.074, "c": 0.058}, "Bi": {"a": 0.061, "b": 0.078, "c": 0.056}, "Ir": {"a": 0.057, "b": 0.056, "c": 0.049}, "O": {"a": 0.089, "b": 0.1, "c": 0.077}}}, "structure": {"cell": {"a": 6.93, "b": 7.125, "c": 6.652}, "sites": [["Y", "4k", 0, 0, 0.2552], ["Bi", "2b", 0.5, 0, 0], ["Ir", "2c", 0.5, 0, 0.5], ["O", "4g", 0.1991, 0, 0], ["O", "4h", 0.2258, 0, 0.5], ["O", "8n", 0, 0.3209, 0.2705]], "relaxed_in": "r²SCAN", "starting_structure": "a calculated one from the Alexandria database"}, "ground_state": {"method": "r²SCAN", "program": "dft", "energy_above_hull_meV_per_atom": 39, "magnetic_order": "antiferromagnetic"}, "notes_on_the_results": {"notes": ["The optical frequencies at Γ are without the shift of the longitudinal modes, which takes none above the highest.", "The zone's boundary is listed only where a wave doubles the cell. The softest mode there has 73% of its kinetic energy on Bi and 17% on Y, and moves the atoms mostly along b. Bi moves furthest.", "The spectrum has no gap wider than 6 cm⁻¹.", "The forces are those of its calculated antiferromagnetic order at 0 K.", "The remaining notes are on the crystal's structure and ground state.", "Without a U, the gap in r²SCAN of a compound with moments on an open d shell can be several times too narrow."]}, "run_times": {"this_property": ["r²SCAN single point, 55 runs (spin-polarised): from 16 s (24 atoms, 128 k-points) to 84 s (48 atoms, 64 k-points) on 16 vCPUs (AMD EPYC), summing to 47 min.", "PBEsol+U single point, 4 runs (24 atoms, spin-polarised): from 10 s (16 k-points, light settings) to 18 s (32 k-points) on 4 vCPUs (AMD EPYC), summing to 52 s.", "PBEsol+U single point (24 atoms, 128 k-points, spin-polarised): 15 s on 16 vCPUs (AMD EPYC).", "PBEsol+U search for the lowest filling of the orbitals, 2 runs (24 atoms, 12 k-points, spin-polarised, light settings): 8 to 9 s each on 4 vCPUs (AMD EPYC).", "PBEsol+U relaxation (24 atoms, 72 k-points, spin-polarised, 6 steps): 16 s on 16 vCPUs (AMD EPYC).", "PBEsol+U single point with band energies, 2 runs (24 atoms, 128 k-points, spin-polarised): 21 s (bands at 37 k-points) and 24 s (bands at 80 k-points) on 16 vCPUs (AMD EPYC).", "PBEsol+U DFPT permittivity and Born charges with their ground state (24 atoms, 75 k-points, further k-points of its own for the field's response, spin-polarised): 98 s on 16 vCPUs (AMD EPYC).", "phonopy, phonon spectrum and thermal properties from given force constants (12 atoms): 3 s on 4 vCPUs (AMD EPYC).", "phonopy, phonon density of states from given force constants (12 atoms): 2 s on 4 vCPUs (AMD EPYC).", "phonopy, phonon dispersion from given force constants (12 atoms): 1 s on 4 vCPUs (AMD EPYC).", "Together these used 14 vCPU-hours."]}}